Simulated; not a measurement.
{"formula": "ZrPt", "space_group": "Cmcm", "property": "relaxed structure and ground state", "method": {"name": "PBEsol", "program": "dft", "in_general": "The crystal is relaxed with density functional theory in a plane-wave PAW code, using PBEsol, a GGA functional, with spin. DFT starts from a learned potential's guess (PET-MAD or PET-OMat) where that lies near the starting structure, and from the starting structure too where the guess goes far. A few collinear magnetic orders are tried wherever a moment survives, and the relaxation keeps the starting symmetry unless such an order lowers it. All this is at 0 K, for perfectly ordered crystals, without zero-point energy, spin–orbit coupling, a Hubbard U or long-range dispersion forces."}, "values": {"volume_Å3_per_atom": 18.69, "density_g_per_cm3": 12.72, "formation_energy_eV_per_atom": -1.096, "band_gap_eV": 0.0, "magnetic_order": "none"}, "structure": {"cell": {"a": 3.396, "b": 10.304, "c": 4.273}, "sites": [["Zr", "4c", 0, 0.1416, 0.25], ["Pt", "4c", 0, 0.4086, 0.25]], "relaxed_in": "PBEsol", "starting_structure": "a calculated one from the Materials Project", "before_relaxation": {"space_group": "Cmcm", "cell": {"a": 3.433, "b": 10.407, "c": 4.282}, "sites": [["Zr", "4c", 0, 0.1413, 0.25], ["Pt", "4c", 0, 0.4077, 0.25]]}}, "notes_on_the_results": {"notes": ["Relaxed ZrPt: space group Cmcm, 4 atoms in the primitive cell, 18.69 Å³ per atom, 12.72 g/cm³", "Neighbours: Zr has 7 Pt (1 at 2.75, 4 at 2.78 and 2 at 2.94 Å) and 8 Zr (2 at 3.40, 4 at 3.53 and 2 at 3.62 Å). Pt has 7 Zr (1 at 2.75, 4 at 2.78 and 2 at 2.94 Å) and 2 Pt at 2.85 Å.", "Formation energy: −1.096 eV per atom, from hcp Zr (space group P6_3/mmc) and fcc Pt (space group Fm-3m).", "Magnetism: no moments. No lower state came from starting with parallel spins.", "Band gap (PBEsol): none, so it is a metal. The density of states at the Fermi level, averaged over about 0.1 eV, is 0.40 per eV per atom."]}, "run_times": {"this_calculation": ["PBEsol single point, 4 runs (4 atoms): from 4 s (144 k-points, spin-polarised) to 7 s (432 k-points, spin-polarised, light settings) on 4 vCPUs, summing to 21 s.", "PBEsol relaxation (4 atoms, 480 k-points, 6 steps): 14 s on 4 vCPUs (AMD EPYC).", "PBEsol relaxation (4 atoms, 3,000 k-points, 6 steps): 9 s on 16 vCPUs (AMD EPYC).", "PBEsol single point with band energies (4 atoms, 576 k-points, bands at 490 k-points): 16 s on 4 vCPUs (AMD EPYC).", "Together these used 5.8 vCPU-minutes."]}}